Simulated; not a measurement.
{"formula": "Sr2InGe", "space_group": "Amm2", "property": "electric field gradients and quadrupole couplings", "method": {"name": "r²SCAN", "program": "dft", "known_error": "In our tests on 74 crystals, 83 quadrupole couplings of various elements lay typically 10% from the measured ones, and within 25% four times in five, though small ones can be far off."}, "notes": ["The gradients are for atoms at rest. Vzz is the tensor's principal value of largest size. A coupling is the size of eQVzz/h, for the isotope's tabulated quadrupole moment Q (Stone, IAEA, INDC(NDS)-0833, 2021). A site's number counts its element's sites in the structure's order.", "Spin–orbit coupling is left out, which can move the gradients at and beside In. In our tests it moved some heavy elements' by next to nothing, and Bi's in Bi₂Se₃ by over half."], "caution": "Some of these results are doubtful; see the notes after them.", "values": {"sites": {"Sr1": {"Vzz_1e21_V_per_m2": -0.7, "asymmetry": 0.02, "isotope": "87Sr", "quadrupole_coupling_size_MHz": 5.17, "highest_NQR_line_MHz": 0.862}, "Sr2": {"Vzz_1e21_V_per_m2": 2.46, "asymmetry": 0.87, "isotope": "87Sr", "quadrupole_coupling_size_MHz": 18.1, "highest_NQR_line_MHz": 2.83}, "In": {"Vzz_1e21_V_per_m2": -5.26, "asymmetry": 0.21, "Vzz_axis": "along c", "isotope": "115In", "quadrupole_coupling_size_MHz": 98.3, "highest_NQR_line_MHz": 16.3}, "Ge": {"Vzz_1e21_V_per_m2": -4.78, "asymmetry": 0.75, "isotope": "73Ge", "quadrupole_coupling_size_MHz": 22.6, "highest_NQR_line_MHz": 3.6}}}, "structure": {"cell": {"a": 4.475, "b": 4.819, "c": 12.047}, "sites": [["Sr", "2a", 0, 0, 0], ["Sr", "2b", 0.5, 0, 0.28], ["In", "2a", 0, 0, 0.7042], ["Ge", "2b", 0.5, 0, 0.5635]], "relaxed_in": "r²SCAN", "starting_structure": "a guess, made by putting other elements into a known structure and scaling its cell"}, "ground_state": {"method": "r²SCAN", "program": "dft", "energy_above_hull_meV_per_atom": 3, "magnetic_order": "none"}, "notes_on_the_results": {"notes": ["By Löwdin's projections, In's p orbital along the axis of Vzz holds 0.83 electrons, and the two across it 0.74 each on average. These counts move charge from anions to cations, so they compare only between sites with like neighbours, and to about 0.03 electron. In our tests an imbalance of under 0.2 electron followed the gradient poorly.", "At Sr1, Sr2 and Ge, a coarser mesh of k-points may change the gradient by up to a quarter, or by 0.04 × 10²¹ V/m² where it is small.", "Where the asymmetry is near 1, Vzz's sign and axis say little."]}, "run_times": {"this_property": ["r²SCAN single point with electric field gradients, 2 runs (4 atoms): 19 s (3,234 k-points) and 37 s (8,064 k-points) on 16 vCPUs (AMD EPYC).", "r²SCAN single point (4 atoms, 1,600 k-points): 41 s on 4 vCPUs (AMD EPYC).", "Together these used 18 vCPU-minutes."]}}